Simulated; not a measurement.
{"formula": "MnFe2O4", "space_group": "Fd-3m", "property": "relaxed structure and ground state", "method": {"name": "optB88-vdW", "program": "VASP 6.6.1", "in_general": "The crystal is relaxed with density functional theory in VASP, a plane-wave PAW code, using optB88-vdW, a nonlocal van der Waals functional, with spin. DFT starts from a learned potential's guess (PET-MAD or PET-OMat) where that lies near the starting structure, and from the starting structure too where the guess goes far. A few collinear magnetic orders are tried wherever a moment survives, and the relaxation keeps the starting symmetry unless such an order lowers it. All this is at 0 K, for perfectly ordered crystals, without zero-point energy, spin–orbit coupling or a Hubbard U. VASP gives the energies, forces and stresses, and our own optimiser moves the atoms and the cell, with the stress corrected for the finite cutoff.", "caveats": ["This functional's exchange is a GGA's, which makes a magnetic insulator's gap far too narrow, or closes it. In our test rev-vdW-DF2 gave NiCl₂ 1.0 eV, where HSE06 gave 4.2.", "The ground state's runs didn't search the filling of the open d or f shell, so a state of lower energy, perhaps with a gap, may have been missed.", "It is calculated as a normal spinel, with all the Mn on the tetrahedral sites. Real samples are partly inverted."]}, "notes": ["This functional's exchange is a GGA's, which makes a magnetic insulator's gap far too narrow, or closes it. In our test rev-vdW-DF2 gave NiCl₂ 1.0 eV, where HSE06 gave 4.2."], "values": {"volume_Å3_per_atom": 10.65, "density_g_per_cm3": 5.14, "formation_energy_eV_per_atom": -1.568, "band_gap_eV": 0.0, "magnetic_order": "ferrimagnetic", "net_spin_moment_μB_per_formula_unit": 5.0, "largest_atomic_spin_moment_μB": 3.58}, "structure": {"origin_choice": 2, "cell": {"a": 8.417}, "sites": [["Mn", "8a", 0.125, 0.125, 0.125], ["Fe", "16d", 0.5, 0.5, 0.5], ["O", "32e", 0.2551, 0.2551, 0.2551]], "relaxed_in": "optB88-vdW", "starting_structure": "a measured one from the Crystallography Open Database", "before_relaxation": {"space_group": "Fd-3m", "origin_choice": 2, "cell": {"a": 8.498}, "sites": [["Mn", "8a", 0.125, 0.125, 0.125], ["Fe", "16d", 0.5, 0.5, 0.5], ["O", "32e", 0.2639, 0.2639, 0.2639]]}}, "measured": ["The calculation began from the structure of COD 1528316 (Antic et al., The Journal of Physical Chemistry B, 2004)."], "notes_on_the_results": {"notes": ["Relaxed MnFe₂O₄: space group Fd-3m, 14 atoms in the primitive cell, 10.65 Å³ per atom, 5.14 g/cm³", "Neighbours: Mn has 4 O at 1.90 Å [MnO₄ tetrahedron]. Fe has 6 O at 2.06 Å [FeO₆ octahedron]. O has 1 Mn at 1.90 Å and 3 Fe at 2.06 Å. The shortest Fe–Fe distance is 2.98 Å, Mn–Fe 3.49 Å and Mn–Mn 3.64 Å.", "Formation energy: −1.568 eV per atom, from antiferromagnetic γ-Mn (space group I4/mmm, not its usual form), ferromagnetic bcc Fe (space group Im-3m) and O₂ molecules.", "Magnetism: ferrimagnetic, with a net moment of 5.00 μB per formula unit (μ₀M = 0.782 T). Spins are parallel out to 2.98 Å, and opposed in all of the Fe–Mn pairs at 3.49 Å and in none of the Mn–Mn pairs at 3.64 Å. The moments within atomic spheres, whose radii are about 0.4 of each atom's shortest bond and so grow with it, are Mn −3.03, Fe 3.58, O 0.22 μB.", "This is the lowest state found from 30 collinear starts. On one structure close to the final one, rougher runs with fewer k-points give the states these energies in meV per Mn or Fe atom, by the share of pairs that are opposed: this order (none of Fe–Fe at 2.98 Å, all of Fe–Mn at 3.49 Å and none of Mn–Mn at 3.64 Å), −333; 2/3 of Fe–Fe at 2.98 Å, half of Fe–Mn at 3.49 Å and half of Mn–Mn at 3.64 Å, −163; 2/3 of Fe–Fe at 2.98 Å, half of Fe–Mn at 3.49 Å and all of Mn–Mn at 3.64 Å, −153; parallel, 0. With each relaxed and with the full k-points, this state lies 103 meV per Mn or Fe atom below the state whose large Mn spins are parallel. The list leaves out further states, from −150 up.", "The Mn ions lie on a symmetry axis with their d level partly filled. Uniform strains that split it led to no clearly lower state, but no run started from a Jahn–Teller distortion that alternates from ion to ion. So optB88-vdW could have missed a gap that needs such a distortion, or an order of the orbitals or charges.", "Band gap (optB88-vdW): none, as the valence and conduction bands overlap, by at least 0.11 eV. The density of states at the Fermi level, averaged over about 0.1 eV, is 0.25 per eV per atom. Its spin polarisation is 100%, in favour of the minority spin. It is a half-metal: the majority spin has a gap of 2.15 eV, with the Fermi level 0.21 eV above the gap's lower edge."]}, "run_times": {"this_calculation": ["VASP, optB88-vdW single point, 34 runs (14 atoms, spin-polarised): from 61 s (3×3×3 k-mesh, light settings) to 59 min (4×4×4 k-mesh, light settings) on 16 vCPUs, summing to 5.0 h.", "VASP, optB88-vdW single point, 3 runs (28 atoms, spin-polarised, light settings): from 5.7 min (54 k-points) to 2.0 h (64 k-points) on 32 vCPUs (AMD EPYC), summing to 2.4 h.", "The learned potential PET-OMat, finite-difference Hessian to precondition DFT's relaxation, 6 runs (14 atoms): 9 to 16 s each on 4 vCPUs, summing to 67 s.", "VASP, optB88-vdW relaxation, 6 runs (14 atoms, spin-polarised): from 5.3 min (5×5×5 k-mesh, 4 steps) to 53 min (5×5×5 k-mesh, 15 steps) on 16 vCPUs, summing to 1.9 h.", "VASP, optB88-vdW single point with band energies (14 atoms, 7×7×7 k-mesh, bands at 191 k-points, spin-polarised): 18 min on 16 vCPUs (Intel Xeon).", "Together these used 193 vCPU-hours."]}}